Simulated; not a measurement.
{"formula": "La3Cu7Si4", "space_group": "C2/m", "property": "electric field gradients and quadrupole couplings", "method": {"name": "r²SCAN", "program": "dft", "known_error": "In our tests on 74 crystals, 83 quadrupole couplings of various elements lay typically 10% from the measured ones, and within 25% four times in five, though small ones can be far off."}, "notes": ["The gradients are for atoms at rest. Vzz is the tensor's principal value of largest size. A coupling is the size of eQVzz/h, for the isotope's tabulated quadrupole moment Q (Stone, IAEA, INDC(NDS)-0833, 2021). A site's number counts its element's sites in the structure's order."], "caution": "Some of these results are doubtful; see the notes after them.", "structure": {"cell": {"a": 15.341, "b": 4.199, "c": 9.279, "beta": 125.64}, "sites": [["La", "2a", 0, 0, 0], ["La", "4i", 0.3061, 0, 0.3088], ["Cu", "2c", 0, 0, 0.5], ["Cu", "4i", 0.146, 0, 0.8827], ["Cu", "4i", 0.3327, 0, 0.684], ["Cu", "4i", 0.495, 0, 0.2796], ["Si", "4i", 0.1147, 0, 0.4], ["Si", "4i", 0.3375, 0, 0.9717]], "relaxed_in": "r²SCAN", "starting_structure": "a calculated one from the Alexandria database"}, "values": {"sites": {"La1": {"Vzz_1e21_V_per_m2": 7.31, "asymmetry": 0.54, "isotope": "139La", "quadrupole_coupling_size_MHz": 36.4, "highest_NQR_line_MHz": 7.57}, "La2": {"Vzz_1e21_V_per_m2": 12.1, "asymmetry": 0.38, "isotope": "139La", "quadrupole_coupling_size_MHz": 60.2, "highest_NQR_line_MHz": 12.7}, "Cu1": {"Vzz_1e21_V_per_m2": -2.28, "asymmetry": 0.02, "Vzz_axis": "towards a neighbouring Si", "isotope": "63Cu", "quadrupole_coupling_size_MHz": 12.1, "highest_NQR_line_MHz": 6.07}, "Cu2": {"Vzz_1e21_V_per_m2": 2.36, "asymmetry": 0.14, "Vzz_axis": "at 67° to its shortest bond (to Si)", "isotope": "63Cu", "quadrupole_coupling_size_MHz": 12.6, "highest_NQR_line_MHz": 6.31}, "Cu3": {"Vzz_1e21_V_per_m2": 1.7, "asymmetry": 0.88, "Vzz_axis": "at 50° to its shortest bond (to Cu)", "isotope": "63Cu", "quadrupole_coupling_size_MHz": 9.03, "highest_NQR_line_MHz": 5.06}, "Cu4": {"Vzz_1e21_V_per_m2": 3.18, "asymmetry": 0.58, "Vzz_axis": "at 75° to its shortest bond (to Si)", "isotope": "63Cu", "quadrupole_coupling_size_MHz": 16.9, "highest_NQR_line_MHz": 8.91}, "Si1": {"Vzz_1e21_V_per_m2": 3.81, "asymmetry": 0.98}, "Si2": {"Vzz_1e21_V_per_m2": 2.55, "asymmetry": 0.37}}}, "ground_state": {"method": "r²SCAN", "program": "dft", "energy_above_hull_meV_per_atom": 126, "magnetic_order": "none"}, "notes_on_the_results": {"notes": ["By Löwdin's projections, Cu1's d orbitals hold 9.71 electrons, and dxy + dx²−y² − (dxz + dyz)/2 − dz² is +0.09, with z along the axis of Vzz; Cu2's d orbitals hold 9.69 electrons, and dxy + dx²−y² − (dxz + dyz)/2 − dz² is −0.03, with z along the axis of Vzz; Cu4's d orbitals hold 9.71 electrons, and dxy + dx²−y² − (dxz + dyz)/2 − dz² is −0.03, with z along the axis of Vzz. These counts move charge from anions to cations, so they compare only between sites with like neighbours, and to about 0.03 electron. A positive imbalance makes Vzz more positive, but uneven p orbitals, which aren't counted, often outweigh it.", "At La1, La2, Si1 and Si2, a coarser mesh of k-points may change the gradient by up to a quarter, or by 0.04 × 10²¹ V/m² where it is small.", "Where the asymmetry is near 1, Vzz's sign and axis say little."]}, "run_times": {"this_property": ["r²SCAN single point with electric field gradients, 2 runs (14 atoms): 34 s (400 k-points) and 66 s (800 k-points) on 16 vCPUs (Intel Xeon).", "r²SCAN single point (14 atoms, 400 k-points): 39 s on 16 vCPUs (Intel Xeon).", "Together these used 37 vCPU-minutes."]}}